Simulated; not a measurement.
{"property": "binding of a point defect to a dislocation", "host": "GaN", "host_structure": "wurtzite", "dislocation": "threading screw (c-type) dislocation", "burgers_vector": "[0001], 5.18 Å long", "line": "[0001]", "form": "a bonding that the learned potential proposed", "defect": "Fe in place of Ga", "series": ["Substitutes for Ga, and its vacancy, at the threading screw (c-type) dislocation in GaN, by defect", "Fe in place of Ga at the dislocations of GaN, by dislocation"], "definition": "The defect's energy in the perfect crystal less that at its best place found at the core, each over the same cell without it, so that a positive value means attraction. The defect is defined by the atoms added and removed, and may take any shape. The main value has the Fermi level at the middle of each method's own gap, and on each side the charge that HSE06 makes stable there, among those found. The cores' own bands keep their filling.", "cell": "A periodic cell of 672 atoms, 10.4 Å long along the line, has two straight dislocations of opposite sign. Each lies 18 Å from the nearest other, and the cell was strained to cancel its mean stress, except along the line. One dislocation takes the defect.", "method": "Plane-wave PAW DFT in our DFT code, at 0 K, with no vibrations or spin–orbit coupling. Every run has a cutoff of 330 eV (the middle of its fade, and below the program's default for many elements) and Gaussian smearing of 0.01 eV. r²SCAN relaxed the structures, at its own lattice. The values in HSE06 and a dielectric-dependent r²SCAN hybrid (18.4% exact exchange, which is 1/ε∞ in r²SCAN) are single points on those. Each supercell's energy follows our DFT code's search for lower electronic states, magnetic ones included. The reference is a perfect supercell of 672 atoms with the same length along the line. Forces are under 0.02 eV/Å, at the k-point (¼, ¼, ¼). Charged cells have Kumagai and Oba's correction, with r²SCAN's static permittivity (a mean of 9.9), and the two cells are aligned by the potential at the atoms farthest from the cores. A charge counts only where our own test finds its carriers bound to the defect, and not spread through the cell or along a core. A carrier that only a hybrid's own relaxation would trap is missed.", "search": "At the core the learned potential PET-OMat made 62 relaxations, from unlike sites and from random leaps. At each charge of the main search another learned potential relaxed 42 starts. DFT relaxed 20 structures: the lowest of those and some sites picked for their strain or bonding, and at other charges its own lowest and some with a bond opened. The perfect crystal was searched likewise, with 3 in DFT.", "known_errors": "This kind of calculation missed its small check against measurements. In Si, r²SCAN binds neutral O 44% and neutral B 90% more strongly than measured, and neutral Au 53% more weakly, though measurements average over sites. A weaker check of sites, mostly against images of nitride alloys, passed with 9 of 10: in eight cases in GaN, AlN and diamond (four from one experiment) r²SCAN puts the solute on the observed side of the core, as its size alone would, and in GaN it picks the dislocation that gathers more Al, but not the one that gathers more Mg. Binding energies in other hosts, and the charge levels, are unchecked. In 15 repeats, a cell with 1.8 times the atoms changed r²SCAN's binding by 0.025 eV (3%) on average, and by up to 0.08 eV (20%) for a charged dopant in GaAs. In 5, a longer line changed it by 0.016 eV (1%) on average. In 29 random cases, two searches from different seeds, one twice as wide and neither with exchanges of atoms, gave main values within 0.05 eV in 25. For a vacancy and an interstitial in SiC they differed by 0.6 and 0.7 eV (19 and 66%). In 6 cases the energy at some charge differed by over 0.1 eV, so the other charges and the levels are less sure. On 67 bindings in 14 semiconductors, r²SCAN in VASP differed by 0.024 eV (2%) on average, and at most by 0.18 eV (43%), for Cu in InP. That leaves out five in which VASP ended in another spin state, and those in which it gave no value. In 58 tests of r²SCAN, PBEsol and RPBE on small cells, these settings gave forces within 0.5% of those at 600 eV with the default cores.", "doubts": ["Some of these results are doubtful; see the notes after them."], "charge": {"at_the_core": 1, "in_the_perfect_crystal": 0}, "binding_energy_eV": {"r²SCAN": 1.14, "HSE06": 1.06, "dielectric-dependent r²SCAN hybrid": 0.94}, "agreement": "All find attraction. They span 0.20 eV, or 19% of their mean size.", "by_charge": {"+2": {"r²SCAN at the core": "4 N at 1.84–2.24 Å, 3.0 μB, but not stable while the clean core is neutral, so the core itself may hold these carriers", "r²SCAN in the perfect crystal": "not calculated"}, "+1": {"r²SCAN at the core": "3 N at 1.86–1.97 Å, 4.0 μB", "r²SCAN in the perfect crystal": "4 N at 1.92–1.95 Å, 4.0 μB", "binding_eV": {"r²SCAN": 2.32, "HSE06": 2.72}}, "0": {"r²SCAN at the core": "3 N at 1.85–2.23 Å, 3.0 μB", "r²SCAN in the perfect crystal": "4 N at 1.97 Å, 5.0 μB", "binding_eV": {"r²SCAN": 0.98, "HSE06": 0.73}}, "−1": {"r²SCAN at the core": "4 N + 1 Ga at 2.01–2.49 Å, 4.0 μB", "r²SCAN in the perfect crystal": "4 N at 2.02–2.05 Å, 4.0 μB, and metastable, as freeing carriers to a band gains 0.11 eV"}}, "charge_levels": {"about": "Transitions between the charges that count, in eV above the perfect crystal's valence edge, so with no shallow, hydrogen-like ones. HSE06 has only the charges that r²SCAN makes stable, or nearly so, in or near its gap, at the core or in the crystal. The core's are given only within the window in which the clean core stays neutral, as judged by the clean array's bands and by opening a bond to trap two carriers, with like trials of one.", "r²SCAN": {"crystal's_gap": 2.37, "in_the_perfect_crystal": {"+1/0": 0.01}, "window": [1.02, 2.25], "at_the_core": {"+1/0": 1.35, "0/−1": 1.94}, "binding_eV_with_the_Fermi_level_at_the_window's_ends": [1.3, 1.29]}, "HSE06": {"crystal's_gap": 3.21, "in_the_perfect_crystal": {"0/−1": 2.73}, "window": [1.36, 3.07], "at_the_core": {"+1/0": 1.93, "0/−1": 2.17}, "binding_eV_with_the_Fermi_level_at_the_window's_ends": [1.3, 1.3]}}, "by_place": {"about": "r²SCAN's binding at each unlike place that it relaxed, with the charge 0 there and in the perfect crystal.", "columns": ["x from the core's middle (Å)", "y", "the clean site's volume (% over the crystal's)", "nearest atoms", "binding (eV)"], "rows": [[0.6, -1.0, 9.0, "3 N at 1.85–2.23 Å, with 3 μB, for 5 in the crystal", 0.98], [-1.6, 0.6, 7.6, "3 N + 1 Ga at 1.87–2.32 Å, with 3 μB, for 5 in the crystal", 0.89], [1.9, 0.4, -2.9, "4 N at 1.87–2.09 Å", 0.84], [1.8, 2.0, 2.4, "4 N at 1.92–2.22 Å", 0.63], [1.9, -3.5, -3.5, "4 N at 1.92–1.96 Å", 0.16], [-10.8, -8.9, 0.0, "4 N at 1.96–1.97 Å", 0.0, "between the dislocations"]]}, "structures_in_r²SCAN": {"about": "Of the main states. Atoms are given in Å from the guest, with z along the line, and at the core y normal to {1-100}. The crystal's nearest neighbours are 1.95 Å apart. A Löwdin charge depends on its basis, and suits only a comparison of the two places.", "clean_core": {"period_ang": 5.18, "in_5.18_ang_of_line": {"rings_of_3_4_5_or_7_atoms": {"4": 2, "7": 12}, "atoms_without_their_four_usual_neighbours": {"Ga bonded to 1 Ga and 3 N": 2, "N bonded to 3 Ga and 1 N": 2}}, "shortest_and_longest_bonds_ang": {"Ga–N": [1.88, 2.18], "Ga–Ga": [2.25, 2.25], "N–N": [1.48, 1.48]}, "least_and_greatest_bond_angle_deg": [73, 135]}, "at_the_core": {"ang_from_the_core's_middle": 1.7, "clean_site's_Voronoi_volume_percent_over_the_crystal's": 7.6, "clean_site's_neighbours": {"Ga": 1, "N": 3}, "electron's_potential_energy_at_the_clean_site_over_the_far_atoms'_eV": 0.17, "nearest_atoms": "3 N at 1.86–1.97 Å", "ang_off_its_site": 0.25, "host_atoms_that_moved_over_0.3_bonds": 0, "Lowdin_charge_e": 1.27, "moment_added_to_the_cell_muB": 4.0, "guest's_Hirshfeld_moment_muB": 3.28, "charge_correction_eV": 0.06, "atoms": ["Fe 0.00 0.00 0.00", "N -1.38 -1.23 -0.25", "N 0.43 -0.44 1.86", "N 0.13 1.54 -1.22", "Ga 1.76 -1.37 -0.84", "Ga 0.25 1.56 2.04", "Ga -1.31 -1.13 -2.23", "Ga -1.36 2.54 -0.42", "Ga -2.97 -0.22 0.19", "N 1.70 -1.04 2.27", "N 1.68 2.50 0.85", "N -1.38 2.44 1.54", "Ga 1.78 2.51 -1.11", "N 0.30 -0.33 -3.27", "N 3.29 -0.32 -0.29", "N 1.55 -0.99 -2.84", "Ga -1.31 -3.00 0.88", "N -2.99 1.55 -0.74", "Ga -1.32 -1.18 2.98"]}, "in_the_perfect_crystal": {"nearest_atoms": "4 N at 1.97 Å", "ang_off_its_site": 0.0, "host_atoms_that_moved_over_0.3_bonds": 0, "Lowdin_charge_e": 1.57, "moment_added_to_the_cell_muB": 5.0, "guest's_Hirshfeld_moment_muB": 3.91, "relaxation_volume_from_the_cell's_pressure_ang3": 0.9, "atoms": ["Fe 0.00 0.00 0.00", "N 1.61 -0.93 -0.64", "N -1.61 -0.93 -0.64", "N 0.00 1.86 -0.64", "N 0.00 0.00 1.97", "Ga 0.00 1.84 -2.59", "Ga 1.59 -0.92 -2.59", "Ga -1.59 -0.92 -2.59", "Ga 0.00 1.84 2.60", "Ga -1.59 -0.92 2.60", "Ga 1.60 -0.92 2.60", "Ga -1.59 2.76 0.00", "Ga 1.60 2.76 0.00", "Ga -3.19 0.00 0.00", "Ga 3.19 0.00 0.00", "Ga -1.59 -2.76 0.00", "Ga 1.59 -2.76 0.00", "N 0.00 0.00 -3.23"]}}, "notes_on_the_results": {"doubts": ["Our DFT code warned of changed_orbitals in r²SCAN."]}, "run_times": ["r²SCAN relaxation of the host alone in the dipole's cell, with a search for lower electronic states, in our DFT code (672 atoms): 733 s on 32 vCPUs (AMD EPYC).", "a search of a defect's sites and shapes, with the learned potential PET-OMat, 2 runs (672 atoms): 155 to 240 s each on 16 vCPUs (AMD EPYC).", "r²SCAN relaxation of the defect in the dipole's cell, with a search for lower electronic states, in our DFT code, 15 runs (672 atoms): 2,877 to 4,873 s each on 32 vCPUs (AMD EPYC, Intel Xeon).", "relaxations with a learned potential, and not DFT, 7 runs (672 atoms): 4 to 12 s each on one shared H100.", "r²SCAN relaxation of the defect in the dipole's cell, with a search for lower electronic states, in our DFT code, 5 runs (672 atoms): 89 to 159 s each on one H100.", "r²SCAN relaxation of the host after the guest has left, in the dipole's cell, with a search for lower electronic states, in our DFT code, 2 runs (672 atoms): 38 to 45 s each on one H100.", "HSE06 single point of the defect in the dipole's cell, with a search for lower electronic states, in our DFT code (672 atoms): 218 s on one H100.", "HSE06 single point of the host alone in the dipole's cell, with a search for lower electronic states, in our DFT code (672 atoms): 83 s on one H200.", "HSE06 single point of the defect in the dipole's cell, with a search for lower electronic states, in our DFT code, 3 runs (672 atoms): 180 to 242 s each on one H200.", "r²SCAN relaxation of carriers that the clean core traps, in the dipole's cell, with a search for lower electronic states, in our DFT code, 8 runs (672 atoms): 875 to 9,835 s each on 32 vCPUs (AMD EPYC, AMD EPYC 9755, Intel Xeon).", "HSE06 single point of carriers that the clean core traps, in the dipole's cell, with a search for lower electronic states, in our DFT code (672 atoms): 83 s on one H200.", "HSE06 single point of carriers that the clean core traps, in the dipole's cell, with a search for lower electronic states, in our DFT code, which lacked memory, which ended unfinished, 2 runs: 1,740 to 2,451 s each on 60 vCPUs (AMD EPYC).", "HSE06 single point of carriers that the clean core traps, in the dipole's cell, with a search for lower electronic states, in our DFT code, 2 runs (672 atoms): 4,085 to 4,305 s each on 32 vCPUs (Intel Xeon).", "dielectric-dependent r²SCAN hybrid single point of the defect in the dipole's cell, with a search for lower electronic states, in our DFT code (672 atoms): 245 s on one H200.", "dielectric-dependent r²SCAN hybrid single point of the host alone in the dipole's cell, with a search for lower electronic states, in our DFT code (672 atoms): 111 s on one H100.", "r²SCAN relaxation of the host alone in the perfect supercell, with a search for lower electronic states, in our DFT code (672 atoms): 531 s on 32 vCPUs (AMD EPYC).", "r²SCAN relaxation of the defect in the perfect supercell, with a search for lower electronic states, in our DFT code, 3 runs (672 atoms): 2,688 to 4,487 s each on 32 vCPUs (AMD EPYC, Intel Xeon).", "HSE06 single point of the defect in the perfect supercell, with a search for lower electronic states, in our DFT code (672 atoms): 302 s on one H100.", "HSE06 single point of the host alone in the perfect supercell, with a search for lower electronic states, in our DFT code (672 atoms): 81 s on one H100.", "HSE06 single point of the defect in the perfect supercell, with a search for lower electronic states, in our DFT code, 2 runs (672 atoms): 195 to 440 s each on one H200.", "dielectric-dependent r²SCAN hybrid single point of the defect in the perfect supercell, with a search for lower electronic states, in our DFT code (672 atoms): 263 s on one H100.", "dielectric-dependent r²SCAN hybrid single point of the host alone in the perfect supercell, with a search for lower electronic states, in our DFT code (672 atoms): 99 s on one H200."]}